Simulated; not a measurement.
{"formula": "Ba2Pd6AuP", "space_group": "C2/m", "property": "relaxed structure and formation energy", "method": {"name": "r²SCAN", "program": "dft", "known_error": "On alloys and other crystals with few anions or none in our tests, it missed measured formation enthalpies by 0.05 eV per atom and volumes by 1.5% on average. Its competing phases and elements may have used any of our builds. Put on one zero, their energies agreed within 0.13 meV per atom in nine of ten, but about one magnetic run in fifty ended in another state."}, "notes": ["A learned potential took the relaxation's first steps, and DFT finished it. No distortion of lower symmetry was looked for, except any that an order of spins or orbitals brings, so the crystal may be unstable against one.", "The values with spin–orbit coupling rest on a further run, with no atom moved. All the others leave it out.", "The hull is built from a list of measured and predicted phases of these elements, in the same method. Most of those were relaxed by a learned potential and then loosely by DFT, which in a few left the potential's cell as it was.", "In our tests the cohesive energies of 22 transition metals missed by 0.4 eV per atom on average, and a compound carries its elements' errors in proportion.", "The states at the Fermi level are averaged over about 0.1 eV.", "A label such as Pd1 counts that element's sites, in the structure's order.", "Our list of phases has no other structure of this formula, so none was compared."], "values": {"formation_energy_eV_per_atom": -0.656, "energy_above_hull_meV_per_atom": 27, "cohesive_energy_eV_per_atom": 4.2, "band_gap_eV": 0.0, "states_at_fermi_level_per_eV_per_atom": 0.3, "unenhanced_sommerfeld_coefficient_mJ_per_K2_per_mol_of_atoms": 0.71, "density_g_per_cm3": 8.74, "volume_Å3_per_atom": 21.68, "magnetic_order": "none", "formation_energy_with_spin_orbit_eV_per_atom": -0.655, "band_gap_with_spin_orbit_eV": 0.0, "states_at_fermi_level_with_spin_orbit_per_eV_per_atom": 0.29, "dimensions_of_bonding": 3, "is_polar": false, "nearest_neighbours_Å": {"Pd–P": 2.29, "Pd–Au": 2.72, "Ba–Pd": 3.2}, "neighbours": {"Ba": "11 Pd at 3.20 to 3.67 Å and 2 Au at 3.53 Å", "Pd1": "1 P at 2.39 Å, 1 Au at 2.72 Å, 4 Pd (2 at 2.73 and 2 at 2.74 Å) and 3 Ba (2 at 3.20 and 1 at 3.50 Å)", "Pd2": "1 P at 2.29 Å, 4 Pd (1 at 2.73, 2 at 2.74 and 1 at 2.95 Å), 1 Au at 2.74 Å and 4 Ba at 3.26 to 3.67 Å [1 more Pd at 3.52 Å]", "Au": "6 Pd (2 at 2.72 and 4 at 2.74 Å) and 4 Ba at 3.53 Å", "P": "6 Pd (4 at 2.29 and 2 at 2.39 Å)"}, "lowest_mixture_of_other_formulas": [{"formula": "BaPd3P", "space_group": "I4_1md", "share_of_atoms": 0.417, "formation_energy_eV_per_atom": -0.837, "structure_is_from": "OQMD"}, {"formula": "Ba3Pd7Au2", "space_group": "R-3m", "share_of_atoms": 0.2, "formation_energy_eV_per_atom": -0.599, "structure_is_from": "Alexandria"}, {"formula": "BaPd3Au2", "space_group": "P6/mmm", "share_of_atoms": 0.2, "formation_energy_eV_per_atom": -0.525, "structure_is_from": "OQMD"}, {"formula": "Ba2Pd8P", "space_group": "Amm2", "share_of_atoms": 0.183, "formation_energy_eV_per_atom": -0.593, "structure_is_by_analogy": true}], "energy_above_that_mixture_meV_per_atom": 27}, "structure": {"cell": {"a": 11.579, "b": 5.682, "c": 8.208, "beta": 126.57}, "sites": [["Ba", "4i", 0.2745, 0, 0.8214], ["Pd", "4i", 0.254, 0, 0.3789], ["Pd", "8j", 0.0245, 0.2408, 0.3083], ["Au", "2a", 0, 0, 0], ["P", "2d", 0, 0.5, 0.5]], "relaxed_in": "r²SCAN", "before_relaxation": {"source": "a calculated one from the Alexandria database", "space_group": "C2/m", "cell": {"a": 11.596, "b": 5.801, "c": 8.193, "beta": 125.8}, "sites": [["Ba", "4i", 0.2769, 0, 0.8237], ["Pd", "4i", 0.2549, 0, 0.3776], ["Pd", "8j", 0.0252, 0.2389, 0.3114], ["Au", "2a", 0, 0, 0], ["P", "2d", 0, 0.5, 0.5]]}}, "notes_on_the_results": {"notes": ["The formation energy is relative to bcc Ba, fcc Pd (ferromagnetic in r²SCAN, unlike the real metal; the moments lower that metal by about 10 meV per Pd atom), fcc Au and black P (measured enthalpies usually start from red P or else from white P, which lies higher).", "No lower state came from starting with parallel spins."]}, "run_times": {"relaxation_and_ground_state": ["The learned potential PET-MAD, first guess at the structure, which DFT may not use (10 atoms): 14 s on 4 vCPUs (Intel Xeon).", "r²SCAN single point, 2 runs (10 atoms): 14 s (144 k-points, light settings) and 23 s (45 k-points, spin-polarised) on 4 vCPUs (Intel Xeon).", "r²SCAN single point, 3 runs (10 atoms): from 6 s (144 k-points, spin-polarised, light settings) to 26 s (420 k-points) on 16 vCPUs, summing to 40 s.", "r²SCAN relaxation (10 atoms, 192 k-points, 5 steps): 10 s on 16 vCPUs (AMD EPYC).", "r²SCAN single point with band energies (10 atoms, 240 k-points, bands at 300 k-points): 13 s on 16 vCPUs (AMD EPYC).", "r²SCAN single point with density of states (10 atoms, 100 k-points, 800-point k-mesh for the density of states): 10 s on 16 vCPUs (AMD EPYC).", "r²SCAN+SOC single point with density of states (10 atoms, 100 k-points, 800-point k-mesh for the density of states): 32 s on 16 vCPUs (AMD EPYC).", "Together these used 31 vCPU-minutes."]}}